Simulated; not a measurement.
{"formula": "Cs2NiMoSe4", "space_group": "Fddd", "property": "refractive index and optical absorption", "method": {"name": "r²SCAN+rVV10 by independent particles, moved to HSE06's gap, without excitons, local fields, phonons or spin–orbit coupling", "program": "dft"}, "notes": ["The onsets share the error of HSE06's gap. In our tests on eight compounds of Cr, Fe, Co or Ni without moments, HSE06's gap was always wider than the measured one, by 0.5 to 2.3 eV, about as much as it lay above plain r²SCAN's."], "caution": "Some of these results are doubtful; see the notes after them.", "values": {"refractive_index_at_long_wavelengths": 2.52, "electronic_permittivity": 6.41, "refractive_index_at_589_nm": 2.54, "refractive_index_at_589_nm_by_polarisation": {"along a": 3.82, "along b": 1.74, "along c": 2.06}, "birefringence_at_long_wavelengths": 0.576, "birefringence_at_589_nm": 2.073, "abbe_number": null, "onset_of_direct_absorption_at_1_per_μm_eV": 1.8, "onset_above_band_gap_eV": 0.44, "onset_of_direct_absorption_at_10_per_μm_eV": 1.96, "direct_absorption_at_589_nm_per_μm": 15, "efficiency_of_an_ideal_solar_cell_0.5_μm_thick_by_direct_absorption_percent": 19.2}, "structure": {"origin_choice": 2, "cell": {"a": 5.532, "b": 14.545, "c": 24.828}, "sites": [["Cs", "16g", 0.125, 0.125, 0.4457], ["Ni", "8a", 0.125, 0.125, 0.125], ["Mo", "8b", 0.125, 0.125, 0.625], ["Se", "32h", 0.1222, 0.2826, 0.3208]], "relaxed_in": "r²SCAN+rVV10", "starting_structure": "a guess, made by putting other elements into another crystal's structure, and relaxing or resizing it with learned potentials"}, "ground_state": {"method": "r²SCAN+rVV10", "program": "dft", "energy_above_hull_meV_per_atom": 0, "magnetic_order": "none"}, "notes_on_the_results": {"notes": ["The shift to HSE06's gap, of 0.89 eV, is probably set by d or f levels. It would then be false for the other transitions, and this spectrum far from the real one.", "Every transition is moved up by 0.89 eV, which makes the least direct gap 1.74 eV, as in HSE06. The band gap in HSE06 is 1.36 eV, and without phonons nothing is absorbed between the two.", "The transition across r²SCAN+rVV10's least direct gap, at Γ, is weak: its Kane energy 2|p|²/m is 0.04 eV, as a mean over polarisations (0.00 along a, 0.12 along b and 0.00 along c). The first transition at that point whose mean Kane energy is 1 eV or more lies 1.51 eV higher.", "Some polarisation reaches 1 per μm at 1.74 eV, and at 1.88 eV all of them do, a spread of 0.14 eV. By axis, it is first reached at 1.88 eV along a, 1.74 eV along b and 1.85 eV along c.", "Up to 9 eV, the mean ε₂, smoothed by 0.1 eV, has peaks of 5.4 at 2.6 eV, 8.2 at 3.3 eV and 6.6 at 5.6 eV.", "Light of 589 nm lies above the direct gap, so the index there is the real part of a complex one, which we haven't tested and which can change fast with the wavelength. The mean index doesn't rise from 656 nm to 486, where it is 3.23 and 2.92, so it has no Abbe number.", "The mean indices, the absorption, its onsets and the efficiency are from n and k averaged over the three principal polarisations, whose permittivities are the eigenvalues of the complex tensor. The electronic permittivity is the mean of those eigenvalues in the static limit, and so needn't be the mean index squared. At 589 nm the three polarisations have indices of 1.74, 2.06 and 3.82, and coefficients 4πk/λ of 27, 11 and 6.3 per μm. Where the polarisations differ much, a real film or powder can be far from their mean, depending on its grains' size and orientation.", "Sunlight (AM1.5G) offers 34.3 mA/cm² above the band gap of 1.36 eV, of which a film 500 nm thick on a mirror, with no reflection at its front, absorbs 19.9 by direct transitions. With only the radiative loss of a perfect absorber with that gap, a film's efficiency would be 19.2%. With so indirect a gap a real film also absorbs with a phonon's help, as silicon does, and could be far more efficient. That is as uncertain as the absorption near the edge.", "The shift exceeds the gap that it corrects, so the strength of the absorption near the edge is uncertain.", "The remaining notes are on the crystal's structure and ground state.", "At its size, the gap in r²SCAN+rVV10 is typically 20 to 40% too narrow, by our tests, and can be under half the real one."], "on_the_method": {"known_error": "In our test on pyrite, in which so large a shift was set by d levels, this method put the edge of absorption over 1 eV too high."}}, "run_times": {"this_property": ["HSE06 single point with band energies (16 atoms, 40 k-points, bands at 2 k-points): 33 s on 32 vCPUs (Intel Xeon).", "r²SCAN+rVV10 single point with independent-particle optics (16 atoms, 80 k-points, 40-point k-mesh for the optics, 221 bands, k·p interpolation between the k-points): 60 s on 16 vCPUs (Intel Xeon).", "r²SCAN+rVV10 single point with independent-particle optics (16 atoms, 80 k-points, 1 k-point for the optics, 46 empty bands): 52 s on 16 vCPUs (Intel Xeon).", "Together these used 47 vCPU-minutes."]}}